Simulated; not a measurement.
{"formula": "Ba3MgW2O9", "space_group": "C2", "property": "magnetic ordering temperature, exchange couplings and magnons", "method": {"name": "r²SCAN+U (U = 3 eV on W) fit to collinear orders' energies, with a classical Monte Carlo", "program": "The DFT code and UppASD 6.0.2", "known_error": "On oxides and fluorides with a U it was mostly too low, and came within a quarter of the measured ordering temperature for 7 of 9 in our first test but only 1 of 11 in a second, where it gave 0.1 to 2 times the measured one, and it was far too high for a ferromagnetic iodide."}, "notes": ["These values belong to the calculated collinear order, which may well not be the real one, and another order would have others.", "The couplings are from the energies of collinear orders, with the relaxed crystal held. 22 runs were made, in cells of up to 60 atoms. The k-meshes have 24 to 48 points.", "The Curie–Weiss temperature is much rougher than an ordering temperature, and can have the wrong sign where couplings compete.", "A coupling's neighbours are the number of such pairs that an atom of its first site has, on average.", "With the same couplings, quantum spins S would have mean-field and Curie–Weiss temperatures (S + 1)/S times as large as these classical ones.", "With a U the couplings and magnons may still be too strong. Classical spins order too low, which can hide that in the temperature.", "The values leave out spin–orbit coupling.", "The remaining notes are on the crystal's structure and ground state.", "The gap in r²SCAN+U may be too narrow, but a U on Mo or W can also open a gap in a crystal that is really a metal.", "The magnetic orders were compared without spin–orbit coupling, which is strong on W, and can change which is lowest.", "r²SCAN+U can choose the wrong magnetic order, or give one to a crystal that really has none.", "A U can give moments to a compound with one d electron that really has none, as it does the metal SrVO₃, and VO₂, whose ions really pair.", "With a U, an order of the d orbitals can distort a crystal far more than it really does."], "caution": "Some of these results are doubtful; see the notes after them.", "values": {"neel_temperature_K": null, "mean_field_temperature_K": null, "curie_weiss_temperature_K": 2.5, "model_keeps_the_order": null, "magnon_bandwidth_meV": null, "mean_spins_with_what_they_induce_μB": {"W": 1.0}, "chief_couplings": [{"pair": "W–W", "distance_Å": 4.11, "neighbours": 2, "spins": "parallel", "J_meV": 5.0}, {"pair": "W–W", "distance_Å": 4.16, "neighbours": 1, "spins": "opposed", "J_meV": 7.9}, {"pair": "W–W", "distance_Å": 5.71, "neighbours": 2, "spins": "parallel", "J_meV": 1.0}, {"pair": "W–W", "distance_Å": 5.78, "neighbours": 2, "spins": "opposed", "J_meV": -9.6}]}, "structure": {"cell": {"a": 10.052, "b": 5.722, "c": 7.056, "beta": 90.91}, "sites": [["Ba", "2a", 0, 0, 0], ["Ba", "4c", 0.1667, 0.4935, 0.3391], ["Mg", "2b", 0, 0.9993, 0.5], ["W", "4c", 0.1658, 0.4955, 0.8272], ["O", "2a", 0, 0.4971, 0], ["O", "4c", 0.0864, 0.2503, 0.6745], ["O", "4c", 0.0872, 0.7345, 0.6806], ["O", "4c", 0.1725, 0.9902, 0.3271], ["O", "4c", 0.2472, 0.2667, 0.0014]], "relaxed_in": "r²SCAN+U (U = 3 eV on W)", "starting_structure": "a calculated one from the Alexandria database"}, "ground_state": {"method": "r²SCAN+U", "program": "dft", "energy_above_hull_meV_per_atom": 43, "magnetic_order": "antiferromagnetic"}, "notes_on_the_results": {"notes": ["They are fitted to E = −Σ J e·e over pairs of unit vectors, so a positive J favours parallel spins. There are 7 couplings, out to 5.8 Å, which take in those of longer bonds. Of the couplings, 3 are too small to tell from none, and taken as none. The fit misses the energies by 0.30 meV per spin, where those energies span 31 meV per spin.", "All of one atom's couplings add up to: W +23.1 meV. In such a sum each counts as positive where it favours this order. In the model, parallel spins lie 11 meV per spin above this order, with the structure held.", "Cooled in UppASD, the model ends in a spiral or canted state, 0.27 meV per spin below this order. That gain is 2.3% of the cooled state's energy. In that state the W–W pairs at 4.11 Å that are parallel in this order have a mean cosine of +0.64, and the W–W pairs at 4.16 Å that are opposed in this order have a mean cosine of −0.30. The gain is under twice what the fit misses its own energies by, so it doesn't show which state is really lower.", "In a classical Monte Carlo (UppASD) the cooled state orders at 37 K, against 91 K in mean field. Since that state isn't the collinear order that was calculated, neither of its temperatures is given as a value.", "The remaining notes are on the crystal's structure and ground state.", "The crystal's relaxation began in space group P-3m1 with 15 atoms in the primitive cell, and didn't keep that symmetry.", "The lowest calculated mixture of competing phases rests on the fitted energy of W, with which that metal's compounds are usually off by 0.1 eV for each of its atoms, and seldom by over 0.3. Alloys and other metal-rich compounds of W are left out in r²SCAN+U, and one of them might lower the mixture."]}, "run_times": {"this_property": ["r²SCAN+U single point, 22 runs (spin-polarised): from 12 s (30 atoms, 48 k-points) to 98 s (60 atoms, 36 k-points) on 16 vCPUs (AMD EPYC), summing to 21 min.", "UppASD, classical Heisenberg Monte Carlo temperature scan with the model's ground state (4 spins and 14 couplings per cell, supercells of some thousands of spins): 23 s on 16 vCPUs (AMD EPYC).", "Together these used 5.6 vCPU-hours."]}}